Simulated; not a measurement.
{"formula": "Pb9TiO11", "space_group": "P4", "property": "large polarons", "method": {"name": "r²SCAN+rVV10, by Fröhlich's model and Feynman's solution of it, from the band masses, the Born charges and the vibrations at Γ, with the response to a field in r²SCAN", "program": "dft", "known_error": "In our tests on six simple semiconductors and halides, the electrons' coupling lay within 20% of the value that follows from measurements in five (listed by Devreese, arXiv:cond-mat/0004497) and was half of it in CuCl (whose measured phonon we took from memory), and holes, edges of d or f bands and compounds of Pb, Bi or Po weren't tested."}, "notes": ["Spin–orbit coupling is left out. Where an edge is made of the levels of Pb, other than s levels, it can change that carrier's mass severalfold, and the other values change with the mass.", "Masses are in electron masses, at the polar phonons' energy from each band edge, and α is the Fröhlich coupling. The model leaves out short-range forces, which can trap a carrier whatever its α.", "The remaining notes are on the crystal's structure and ground state.", "The gap in r²SCAN+rVV10 is typically 20 to 30% too narrow, by our tests.", "With spin–orbit coupling a gap in r²SCAN+rVV10 is usually too narrow, so it needn't be nearer the real one than the gap without."], "structure": {"cell": {"a": 8.959, "c": 4.741}, "sites": [["Pb", "1a", 0, 0, 0], ["Pb", "4d", 0.1017, 0.3027, 0.5137], ["Pb", "4d", 0.1969, 0.6032, 0.0178], ["Ti", "1b", 0.5, 0.5, 0.7783], ["O", "1b", 0.5, 0.5, 0.1445], ["O", "2c", 0, 0.5, 0.7655], ["O", "4d", 0.1035, 0.8015, 0.756], ["O", "4d", 0.3024, 0.4041, 0.7497]], "relaxed_in": "r²SCAN+rVV10", "starting_structure": "a calculated one from the Alexandria database"}, "values": {"electron_frohlich_coupling": 1.27, "electron_polaron_binding_meV": 67, "electron_polaron_mass_m_e": 0.62, "hole_frohlich_coupling": 2.51, "hole_polaron_binding_meV": 135, "hole_polaron_mass_m_e": 3.5, "mean_longitudinal_polar_phonon_meV": 52}, "ground_state": {"method": "r²SCAN+rVV10", "program": "dft", "energy_above_hull_meV_per_atom": 64, "magnetic_order": "none"}, "notes_on_the_results": {"notes": ["ε∞ is 6.16 and ε₀ is 21.9, and 1/ε∞ − 1/ε₀, as a mean over directions, is 0.112. The longitudinal polar modes that screen most lie between 33 and 71 meV.", "Electrons: the conductivity mass is 0.49, and α uses ⟨√m⟩² = 0.48, over 2 bands. Summed over the polar modes, α is 1.27, and with a mean phonon of 52 meV the length √(ħ/2mω) is 12.4 Å. The polaron is bound by 67.4 meV, and its mass is 0.62.", "Holes: the conductivity mass is 2.1, and α uses ⟨√m⟩² = 1.8. Summed over the polar modes, α is 2.51, and with a mean phonon of 52 meV the length √(ħ/2mω) is 6.3 Å. The polaron is bound by 135 meV, and its mass is 3.5.", "Each band within 0.12 eV of an edge is calculated out to 0.4 Å⁻¹ from it, and interpolated smoothly between the calculated directions. The conductivity mass is from the carriers' mean squared speed in those bands, by Boltzmann's weights. Their kT is set to two fifths of the phonons' energy, so that a parabolic band's current would be carried at that energy.", "For the coupling and the range of masses, a band is taken as a parabola in each direction, which understates α and the polaron's mass where it flattens further out. Where it doesn't reach the phonons' energy, the parabola is fitted where it comes nearest to that, and is rough. In the coupling, a split-off band counts by its Boltzmann factor at 300 K, or is left out if it's over 0.04 eV away and flat in some direction. A polaron's mass is the conductivity mass times the factor that Feynman's whole solution gives for the ellipsoid that best fits its band."]}, "run_times": {"this_property": ["r²SCAN+rVV10 finite-difference Γ-point phonons with their ground state (21 atoms, 54 k-points): 5.2 min on 16 vCPUs (AMD EPYC).", "r²SCAN DFPT permittivity and Born charges with their ground state (21 atoms, 54 k-points, further k-points of its own for the field's response): 18 s on 16 vCPUs (AMD EPYC).", "r²SCAN+rVV10 single point with band energies, 2 runs (21 atoms, 24 k-points): 19 s (bands at 49 k-points) and 28 s (bands at 91 k-points) on 16 vCPUs (AMD EPYC).", "Together these used 1.7 vCPU-hours."]}}